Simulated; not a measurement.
{"formula": "C6H5BrN2", "space_group": "P2_1/c", "property": "Bader charges", "method": {"name": "r²SCAN+rVV10, with Bader's analysis of the density", "program": "our DFT code", "known_error": "In our tests on over 100 crystals, our DFT code's and VASP's mean charges of an element differed by 0.01 e in the median, and by about 0.3 e at most, in perchlorates, where our DFT code's match a calculation with all the electrons."}, "notes": ["Sites are numbered by element in the order of the structure's list, and are given only where an element's atoms differ by 0.05 e or more.", "A Bader charge is not an oxidation state: in a salt it's usually smaller, and in an alloy it also counts how the atoms share the space.", "Our own script averages the atoms' charges, and gives any maximum of the density on a bond between two like atoms of a non-metal or metalloid to those atoms."], "caution": "The crystal's structure or ground state is in some doubt; see the notes after the results.", "structure": {"cell": {"a": 7.198, "b": 12.221, "c": 8.537, "beta": 118.67}, "sites": [["C", "4e", 0.0705, 0.1424, 0.4593], ["C", "4e", 0.0986, 0.6824, 0.2043], ["C", "4e", 0.1425, 0.7052, 0.7258], ["C", "4e", 0.2215, 0.6091, 0.3399], ["C", "4e", 0.3089, 0.67, 0.8842], ["C", "4e", 0.3878, 0.6496, 0.4946], ["H", "4e", 0.0477, 0.6473, 0.6213], ["H", "4e", 0.1889, 0.5223, 0.3271], ["H", "4e", 0.3538, 0.5847, 0.9124], ["H", "4e", 0.4888, 0.5987, 0.6072], ["H", "4e", 0.4548, 0.209, 0.3691], ["N", "4e", 0.2025, 0.1103, 0.5943], ["N", "4e", 0.4245, 0.7426, 0.0119], ["Br", "4e", 0.2832, 0.0864, 0.1736]], "relaxed_in": "r²SCAN+rVV10", "starting_structure": "a measured one from the Crystallography Open Database"}, "values": {"mean_charges_e": {"C": 0.36, "H": 0.24, "N": -1.31, "Br": -0.72}, "charges_of_unlike_sites_e": {"C1": 0.97, "C2": 0.09, "C3": 0.03, "C4": 0.07, "C5": 0.49, "C6": 0.52, "H1": 0.17, "H2": 0.15, "H3": 0.17, "H4": 0.18, "H5": 0.51, "N1": -1.26, "N2": -1.36}, "mean_basin_volumes_Å3": {"C": 10.3, "H": 5.0, "N": 18.5, "Br": 40.8}}, "ground_state": {"method": "r²SCAN+rVV10", "program": "our DFT code", "energy_above_hull_meV_per_atom": 300, "magnetic_order": "none"}, "notes_on_the_results": {"notes": ["The remaining notes are on the crystal's structure and ground state.", "In our tests on crystals of molecules, so narrow a gap in r²SCAN+rVV10 was typically 25 to 40% narrower than HSE06's, which may itself be too narrow."]}, "run_times": {"this_property": ["Our DFT code, r²SCAN+rVV10 single point with Bader charges (56 atoms, 60 k-points): 32 s on 16 vCPUs (AMD EPYC)."]}}